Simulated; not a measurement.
{"material": "amorphous Ga₃₆Sn₃₅Zn₂₉ oxide", "family": "amorphous oxide semiconductors", "design": {"base": "Sn", "second": "Ga", "second_percent": 36, "third": "Zn", "third_percent": 29, "fourth": null, "fourth_percent": 0}, "nominal_atomic_percent": {"Ga": 14.23, "O": 60.47, "Sn": 13.83, "Zn": 11.46}, "method": "One cell of this glass, which learned potentials quenched from the melt and DFT then relaxed. One cell's values scatter about the glass's. Springs kept the hot anions from pairing. So fast a quench leaves more disorder than a real glass has, and the composition may really crystallise or unmix. VASP then calculated the cells in r²SCAN+rVV10 at one k-point, without spin. A cell counts as relaxed if no force is over 0.15 eV/Å. A learned potential proposes how the ions follow a strain or a field, and directions in which it slides are pinned. That can leave one cell's modulus a fifth too high. The moduli are Voigt's averages, an upper bound. Neighbours are counted within 1.32 times the cation's usual distance to its three nearest anions, and their means are over the cations. The mean bond length averages each kind of bond's median. The formation energy is from the elements' crystals and molecules, whose runs had their own cutoff and k-meshes, with no correction. The electrons' responses are plain r²SCAN's. The spectrum is of independent electrons on a finer mesh, with the empty bands raised by HSE06's shift. Tauc's line is fitted where α is 30,000 to 200,000 per cm, and no gap is given where it ends well below the cells' lowest transitions. The index is at 633 nm, from ε∞ in a finite field, with that spectrum's dispersion.", "check_against_measurements": {"summary": "Against measurements on dense films and bulk glasses of oxides and oxynitrides, this method's mean error, and its root-mean-square error in a change, were: density 1% low and 5% (45 cases); Young's modulus 18% low and 21% (29 cases); index 1% high and 3% (34 cases); dielectric constant κ 3% low and 37% (76 cases); Tauc gap 13% low and 23% (31 cases, and 1 with no value). Over amorphous materials of all sorts, they were 1% high and 2% for 50 bond lengths, and 1% high and 13% for 53 coordination numbers. No formation energy or thermal conductivity was compared.", "properties": {"density": {"bar": "met", "least_change_taken_as_resolved": "12%"}, "Young's modulus": {"bar": "missed, with an error in a change of 21% (23% among films), against a bar of 11% and 64% for predicting no change", "least_change_taken_as_resolved": "26%"}, "refractive index": {"bar": "missed, with an error in a change of 4.1% among films, against a bar of 3.5% and 19% for predicting no change", "least_change_taken_as_resolved": "7%"}, "dielectric constant κ": {"bar": "missed, with an error in a change of 37% (45% among films), against a bar of 15% and 90% for predicting no change", "least_change_taken_as_resolved": "57%"}, "mean bond length": {"bar": "missed, with an error in a change of 2.7% among films, against a bar of 2% and 22% for predicting no change", "least_change_taken_as_resolved": "4%"}, "mean coordination number": {"bar": "missed, with an error in a change of 13% (15% among films), against a bar of 10% and 69% for predicting no change", "least_change_taken_as_resolved": "17%"}}}, "atoms_in_the_cell": {"Ga": 14, "O": 61, "Sn": 14, "Zn": 12}, "density_g_per_cm3": 5.93, "youngs_modulus_gpa": 111.885, "mean_coordination": 4.975, "mean_bond_length_angstrom": 1.995, "formation_energy_ev_per_atom": -1.801, "bulk_modulus_gpa": 108.478, "shear_modulus_gpa": 42.122, "failures": [], "structure_from_the_learned_potential": {"cubic_cell_side_angstrom": 10.753, "positions_angstrom": {"Ga": [[3.604, 7.939, 4.158], [7.685, 4.49, 7.986], [0.092, 4.83, 1.4], [1.479, 8.058, 6.896], [5.177, 7.664, 0.575], [1.785, 3.559, 9.879], [5.64, 3.423, 3.36], [2.92, 2.532, 4.806], [1.991, 10.37, 4.222], [10.048, 0.289, 6.534], [8.665, 5.152, 3.737], [6.818, 3.358, 10.706], [7.075, 9.864, 0.377], [4.487, 5.324, 10.061]], "O": [[4.93, 5.765, 1.062], [10.406, 8.028, 7.074], [7.685, 7.471, 5.208], [4.321, 4.379, 8.499], [2.582, 5.404, 10.344], [6.789, 3.191, 6.996], [8.386, 2.402, 0.054], [10.206, 1.296, 2.152], [6.979, 6.037, 7.291], [6.894, 4.828, 9.68], [9.158, 8.832, 2.786], [9.435, 4.114, 2.39], [7.894, 6.413, 2.509], [4.42, 1.166, 1.806], [2.321, 8.68, 5.347], [2.466, 6.988, 8.065], [5.701, 2.287, 9.717], [2.177, 9.709, 7.795], [4.942, 8.989, 6.73], [1.672, 4.509, 2.276], [10.245, 10.504, 8.247], [6.652, 3.31, 1.811], [8.729, 2.31, 4.084], [6.573, 9.777, 4.46], [5.939, 9.035, 2.016], [5.05, 7.019, 9.433], [5.951, 1.773, 4.174], [0.8, 1.797, 9.521], [9.391, 3.897, 8.157], [3.319, 7.895, 0.728], [10.661, 6.694, 1.193], [2.965, 0.743, 5.478], [7.661, 8.849, 8.029], [10.369, 2.067, 6.233], [1.52, 3.903, 8.019], [8.261, 0.352, 6.213], [4.248, 6.258, 6.206], [5.615, 0.732, 6.884], [7.342, 0.424, 1.874], [3.16, 2.794, 0.121], [1.077, 9.554, 2.566], [1.145, 3.421, 4.852], [0.159, 4.07, 10.559], [3.777, 3.323, 6.274], [0.204, 10.666, 4.934], [1.294, 5.669, 6.082], [3.681, 9.717, 3.385], [5.306, 7.233, 3.991], [0.66, 8.762, 9.897], [6.756, 4.625, 4.316], [3.836, 3.556, 3.498], [10.343, 6.41, 4.062], [9.167, 4.895, 5.619], [8.991, 6.881, 9.526], [2.621, 10.67, 0.026], [1.903, 1.467, 3.382], [6.985, 7.925, 0.156], [8.901, 9.841, 10.658], [5.494, 10.214, 10.278], [2.286, 6.955, 3.237], [3.602, 1.261, 8.493]], "Sn": [[1.244, 10.659, 9.355], [9.534, 8.706, 8.977], [6.123, 6.11, 5.499], [3.778, 10.619, 7.028], [6.829, 9.797, 6.499], [10.727, 3.996, 6.637], [0.211, 7.797, 2.827], [10.722, 1.824, 4.107], [8.405, 2.22, 2.066], [5.059, 2.591, 7.771], [5.581, 0.12, 3.031], [7.253, 8.155, 3.329], [4.284, 1.05, 10.538], [2.921, 5.047, 7.151]], "Zn": [[1.95, 7.268, 10.063], [9.851, 2.7, 9.653], [7.039, 7.123, 9.011], [9.458, 6.856, 5.903], [3.031, 5.875, 1.655], [4.341, 7.558, 7.8], [9.758, 10.273, 1.616], [2.782, 9.528, 1.547], [7.43, 2.026, 5.522], [1.389, 5.311, 4.113], [8.604, 6.812, 0.687], [2.765, 2.7, 2.005]]}}, "structure_relaxed_by_dft": {"cubic_cell_side_angstrom": 10.719, "positions_angstrom": {"Ga": [[3.594, 7.909, 4.15], [7.662, 4.482, 7.954], [0.084, 4.809, 1.385], [1.466, 7.949, 6.849], [5.172, 7.636, 0.608], [1.777, 3.545, 9.843], [5.616, 3.437, 3.347], [2.919, 2.534, 4.78], [1.979, 10.344, 4.204], [10.025, 0.274, 6.506], [8.637, 5.126, 3.735], [6.805, 3.349, 10.671], [7.067, 9.851, 0.366], [4.488, 5.293, 10.044]], "O": [[4.93, 5.724, 1.088], [10.358, 8.018, 7.053], [7.633, 7.518, 5.226], [4.325, 4.366, 8.465], [2.574, 5.374, 10.322], [6.771, 3.176, 6.968], [8.359, 2.368, 0.049], [10.186, 1.304, 2.143], [6.951, 6.033, 7.266], [6.872, 4.833, 9.655], [9.124, 8.813, 2.772], [9.406, 4.086, 2.389], [7.871, 6.396, 2.519], [4.394, 1.185, 1.795], [2.293, 8.644, 5.32], [2.472, 6.947, 8.067], [5.697, 2.271, 9.67], [2.184, 9.646, 7.768], [4.93, 8.932, 6.674], [1.657, 4.48, 2.272], [10.223, 10.475, 8.226], [6.638, 3.303, 1.807], [8.686, 2.298, 4.076], [6.533, 9.763, 4.431], [5.883, 9.007, 2.001], [5.042, 7.005, 9.43], [5.893, 1.779, 4.17], [0.81, 1.779, 9.499], [9.368, 3.889, 8.145], [3.301, 7.847, 0.742], [10.626, 6.678, 1.185], [2.956, 0.743, 5.466], [7.627, 8.833, 8.039], [10.347, 2.06, 6.214], [1.527, 3.879, 7.975], [8.241, 0.321, 6.171], [4.218, 6.254, 6.162], [5.612, 0.709, 6.867], [7.295, 0.423, 1.872], [3.178, 2.801, 0.104], [1.049, 9.536, 2.524], [1.141, 3.447, 4.856], [0.138, 4.061, 10.505], [3.778, 3.326, 6.245], [0.196, 10.634, 4.89], [1.285, 5.719, 6.085], [3.656, 9.696, 3.374], [5.295, 7.206, 3.955], [0.658, 8.73, 9.893], [6.742, 4.616, 4.318], [3.812, 3.593, 3.478], [10.297, 6.399, 4.071], [9.124, 4.882, 5.623], [8.986, 6.842, 9.477], [2.627, 10.632, 0.022], [1.898, 1.482, 3.372], [6.996, 7.9, 0.181], [8.898, 9.83, 10.623], [5.481, 10.185, 10.223], [2.259, 6.932, 3.226], [3.578, 1.249, 8.456]], "Sn": [[1.261, 10.609, 9.311], [9.508, 8.681, 8.954], [6.094, 6.107, 5.48], [3.774, 10.567, 6.998], [6.824, 9.722, 6.46], [10.69, 3.995, 6.628], [0.203, 7.772, 2.825], [10.684, 1.84, 4.095], [8.375, 2.192, 2.061], [5.042, 2.571, 7.735], [5.538, 0.129, 3.02], [7.225, 8.145, 3.304], [4.278, 1.05, 10.495], [2.922, 5.039, 7.13]], "Zn": [[1.934, 7.234, 10.052], [9.822, 2.655, 9.616], [7.021, 7.089, 9.006], [9.393, 6.851, 5.903], [3.022, 5.835, 1.658], [4.33, 7.551, 7.805], [9.812, 10.231, 1.593], [2.774, 9.492, 1.535], [7.385, 1.994, 5.509], [1.386, 5.307, 4.106], [8.599, 6.802, 0.688], [2.758, 2.7, 1.984]]}}, "run_times": ["melt and quench on the learned potential PET-MAD-S 1.6 (with VASP's single points, to correct its pressure), 6 runs (96 to 101 atoms): 2,341 to 7,538 s each on 16 vCPUs (AMD EPYC, Intel Xeon).", "r²SCAN+rVV10 relaxation in VASP, 6 runs (96 to 101 atoms): 611 to 4,008 s each on 16 vCPUs (AMD EPYC).", "r²SCAN response to a field in VASP, 4 runs (96 to 101 atoms): 1,414 to 3,618 s each on 16 vCPUs (AMD EPYC, Intel Xeon).", "r²SCAN+rVV10 force constants in VASP, 4 runs (96 to 101 atoms): 1,345 to 2,418 s each on 16 vCPUs (AMD EPYC).", "r²SCAN+rVV10 elastic constants in VASP, 6 runs (96 to 101 atoms): 2,230 to 3,663 s each on 16 vCPUs (AMD EPYC).", "HSE06 levels in VASP, 4 runs (96 to 101 atoms): 376 to 675 s each on 16 vCPUs (AMD EPYC).", "r²SCAN optical spectrum in VASP, 4 runs (96 to 101 atoms): 2,043 to 3,478 s each on 16 vCPUs (AMD EPYC)."]}